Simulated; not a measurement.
{"formula": "Li2Pt(IO3)6", "space_group": "P3", "property": "point defect", "of": {"defect": "F on O's site", "site": ["O", "3d", 0.2189, 0.1233, 0.2195]}, "method": {"name": "HSE06 supercell at one k-point, with the atoms held where r²SCAN left them after a search in PBEsol, and corrected for its size", "program": "VASP 6.6.1, with our DFT code for the band gap and the permittivities, and pydefect 0.10.1 for the correction"}, "notes": ["Only the nearest neighbours are listed, so longer bonds may be left out.", "In such a compound of Pt, HSE06's gap may be too wide as well as too narrow, and the levels' depths err with it.", "The remaining notes are on the crystal's structure and ground state.", "In our tests on compounds of Rh, Ir, Pd, Pt or Au with oxygen or a halogen, the gap in r²SCAN was typically 30 to 50% narrower than HSE06's, which may itself be too wide."], "caution": "Some of these results are doubtful; see the notes after them.", "values": {"host_band_gap_eV": 3.54, "stable_charges": null, "transition_levels": [{"charges": "+1/-1", "above_valence_band_eV": null, "below_conduction_band_eV": null}]}, "structure": {"cell": {"a": 9.285, "c": 5.289}, "sites": [["Li", "1a", 0, 0, 0], ["Li", "1b", "1/3", "2/3", 0.4549], ["Pt", "1c", "2/3", "1/3", 0.553], ["I", "3d", 0.0072, 0.3612, 0.9132], ["I", "3d", 0.3048, 0.3024, 0.4236], ["O", "3d", 0.057, 0.2149, 0.7768], ["O", "3d", 0.1135, 0.5337, 0.6994], ["O", "3d", 0.1717, 0.7229, 0.2343], ["O", "3d", 0.2189, 0.1233, 0.2195], ["O", "3d", 0.463, 0.2088, 0.7655], ["O", "3d", 0.5294, 0.3875, 0.3231]], "relaxed_in": "r²SCAN", "starting_structure": "a guess, made by putting other elements into another crystal's structure, and relaxing or resizing it with learned potentials"}, "ground_state": {"method": "r²SCAN", "program": "our DFT code", "energy_above_hull_meV_per_atom": 0, "magnetic_order": "none"}, "notes_on_the_results": {"notes": ["Charges from +1 to −1 were calculated, in a supercell of 81 atoms whose images lie 10.7 Å apart. There, at one mean-value k-point, away from Γ, VASP relaxed 13 defect structures with PBEsol, and then, with r²SCAN, the best at each charge that the defect held. A relaxation stops, often at its first step in the second functional, once it is predicted to gain under 4 meV more in the first or 8 meV in the second, and that gain is counted. One that runs out of steps may have up to 50 meV left. The size correction (after Kumagai and Oba) uses a static permittivity of 7.0 to 9.1 by axis. Of three sites it is on the one that is lowest at a charge of +1, by 0.27 and 0.72 eV in PBEsol. Its other charges were started only there, and on another site its levels may differ. Of the six sites that O has, only three were calculated.", "VASP then ran HSE06 on three of the defect's structures and on the perfect cell, with the atoms held. Those are the states that were stable in r²SCAN or might become so, and the hybrid hasn't tested any other charge. The valence-band top is the perfect cell's highest level, moved by r²SCAN's step from its k-point to the true top, and the gap of 3.5 eV is HSE06's by our DFT code. These values leave out spin–orbit coupling, which narrows the ground state's gap by 0.04 eV.", "The study in r²SCAN has these doubts. At a charge of −1, but for the move of the conduction-band bottom to HSE06's, electrons are bound hardly more deeply than in the perfect crystal, if at all, and may lie on the host. So that charge isn't counted. Whether a charge more negative than +1 is stable isn't known, since that turns on an energy that this method can't give. The hybrid ran only on its structures, so a level beside a charge of −1 isn't settled here either.", "As the Fermi level rises through the gap, the defect's charge seems to go from +1 to −1. (+1/−1) isn't settled, and came out 2.37 eV above the valence-band top and 1.17 eV below the conduction-band bottom. It takes more than one electron at once (negative U), and there the charge 0 lies 0.18 eV higher.", "Counting from the valence-band top, the study from r²SCAN's energies, in the same gap, has (+1/−1) at 2.37 eV. Not all of that study's levels are settled.", "At a charge of +1, it has 1 I at 2.01 Å and 1 Li at 2.24 Å, where O had 1 I at 1.80 Å and 1 Li at 2.11 Å, and lies 0.3 Å off the site. At a charge of −1, it has 1 Li at 2.03 Å and 2 I at 2.35 Å, where O had 1 I at 1.80 Å and 1 Li at 2.11 Å, and lies 0.5 Å off the site, and one O atom has moved 0.9 Å towards the defect's site."], "on_the_method": {"known_error": "Twenty donors' levels were 0.13 eV from measured ones on average, but the eight deeper than 0.1 eV were 0.3 off and the worst 1.2."}}, "run_times": {"this_property": ["Our DFT code, r²SCAN single point (27 atoms, 36 k-points): 47 s on 4 vCPUs (Intel Xeon).", "Our DFT code, HSE06 single point with band energies (27 atoms, 36 k-points, bands at 4 k-points): 3.2 min on 16 vCPUs (AMD EPYC).", "Our DFT code, r²SCAN single point with band energies (27 atoms, 48 k-points, bands at 4 k-points): 47 s on 4 vCPUs (Intel Xeon).", "Our DFT code, r²SCAN DFPT Γ-point phonons, permittivity and Born charges with their ground state (27 atoms, 36 k-points, further k-points of its own for the field's response): 3.4 min on 16 vCPUs (Intel Xeon).", "pydefect, finite-size charge corrections, 14 runs: 2 s each on 4 vCPUs, summing to 28 s.", "Its runs, timed or not, include those on the perfect crystal, and the semilocal search for the defect's structures."]}}